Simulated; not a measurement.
{"formula": "Sr2Mg3Ga2", "space_group": "C2/m", "property": "relaxed structure and formation energy", "method": {"name": "r²SCAN", "program": "dft", "known_error": "On alloys and other crystals with few anions or none in our tests, it missed measured formation enthalpies by 0.05 eV per atom and volumes by 1.5% on average. Its competing phases and elements may have used any of our builds. Put on one zero, their energies agreed within 0.13 meV per atom in nine of ten, but about one magnetic run in fifty ended in another state."}, "notes": ["A learned potential took the relaxation's first steps, and DFT finished it. No distortion of lower symmetry was looked for, except any that an order of spins or orbitals brings, so the crystal may be unstable against one.", "The hull is built from a list of measured and predicted phases of these elements, in the same method. Most of those were relaxed by a learned potential and then loosely by DFT, which in a few left the potential's cell as it was.", "The states at the Fermi level are averaged over about 0.1 eV.", "A label such as Mg1 counts that element's sites, in the structure's order.", "The formation energy is relative to fcc Sr (ferromagnetic in r²SCAN, unlike the real metal; the moments lower that metal by about 8 meV per Sr atom), hcp Mg and α-Ga."], "values": {"formation_energy_eV_per_atom": -0.275, "energy_above_hull_meV_per_atom": 56, "cohesive_energy_eV_per_atom": 2.33, "band_gap_eV": 0.0, "states_at_fermi_level_per_eV_per_atom": 0.41, "unenhanced_sommerfeld_coefficient_mJ_per_K2_per_mol_of_atoms": 0.97, "density_g_per_cm3": 3.36, "volume_Å3_per_atom": 27.39, "magnetic_order": "none", "dimensions_of_bonding": 3, "is_polar": false, "nearest_neighbours_Å": {"Mg–Ga": 2.74, "Sr–Ga": 3.29}, "neighbours": {"Sr": "5 Ga (1 at 3.29, 2 at 3.39 and 2 at 3.45 Å), 7 Mg at 3.54 to 3.92 Å and 3 Sr (1 at 3.71 and 2 at 3.97 Å)", "Mg1": "2 Ga at 2.74 Å (180° apart), 6 Mg (2 at 3.42 and 4 at 3.43 Å) and 4 Sr at 3.59 Å", "Mg2": "3 Ga (2 at 2.79 and 1 at 3.44 Å), 5 Mg (2 at 3.06, 1 at 3.42 and 2 at 3.43 Å) and 5 Sr at 3.54 to 3.92 Å", "Ga": "4 Mg (1 at 2.74, 2 at 2.79 and 1 at 3.44 Å), 1 Ga at 3.27 Å and 5 Sr (1 at 3.29, 2 at 3.39 and 2 at 3.45 Å)"}, "lowest_mixture_of_other_formulas": [{"formula": "SrMgGa", "space_group": "P4/nmm", "share_of_atoms": 0.756, "formation_energy_eV_per_atom": -0.382, "structure_is_from": "Alexandria"}, {"formula": "Sr2Mg17", "space_group": "P6_3/mmc", "share_of_atoms": 0.16, "formation_energy_eV_per_atom": -0.053, "structure_is_from": "the Materials Project"}, {"formula": "SrMg2Ga2", "space_group": "I4/mmm", "share_of_atoms": 0.084, "formation_energy_eV_per_atom": -0.39, "structure_is_from": "OQMD"}], "energy_above_that_mixture_meV_per_atom": 56}, "structure": {"cell": {"a": 11.316, "b": 4.721, "c": 7.374, "beta": 103.27}, "sites": [["Sr", "4i", 0.3813, 0, 0.637], ["Mg", "2a", 0, 0, 0], ["Mg", "4i", 0.3109, 0, 0.1175], ["Ga", "4i", 0.1022, 0, 0.6972]], "relaxed_in": "r²SCAN", "before_relaxation": {"source": "a calculated one from the Alexandria database", "space_group": "C2/m", "cell": {"a": 11.39, "b": 4.727, "c": 7.39, "beta": 103.24}, "sites": [["Sr", "4i", 0.3789, 0, 0.6407], ["Mg", "2a", 0, 0, 0], ["Mg", "4i", 0.3115, 0, 0.1213], ["Ga", "4i", 0.0971, 0, 0.687]]}}, "notes_on_the_results": {"notes": ["Another structure of this formula, one from Alexandria in space group C2/m too, lies 3 meV per atom below the crystal, which counts as a tie, and has nearly the same volume.", "No moments survive from a start with parallel spins."]}, "run_times": {"relaxation_and_ground_state": ["The learned potential PET-MAD, first guess at the structure, which DFT may not use (7 atoms): 11 s on 4 vCPUs (AMD EPYC).", "r²SCAN single point, 3 runs (7 atoms): from 12 s (192 k-points, light settings) to 33 s (192 k-points, spin-polarised, light settings) on 4 vCPUs (Intel Xeon), summing to 63 s.", "r²SCAN single point (7 atoms, 512 k-points): 21 s on 16 vCPUs (Intel Xeon).", "r²SCAN relaxation, 2 runs (7 atoms): 6 s (200 k-points, 7 steps) and 15 s (512 k-points, 4 steps) on 16 vCPUs.", "r²SCAN single point with band energies (7 atoms, 288 k-points, bands at 353 k-points): 6 s on 16 vCPUs (AMD EPYC).", "Together these used 18 vCPU-minutes."]}}